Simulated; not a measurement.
{"material": "Pnma NiSi(001) on Fm-3m ScAs(100)", "family": "joints between two conductors", "design": {"substrate": "ScAs", "film": "NiSi", "fit": 1}, "method": "One abrupt interface between two stoichiometric slabs in vacuum, at 0 K, with the film strained to the substrate. Indices are on the axes of each space group's standard setting. Each crystal was relaxed beforehand in r²SCAN+rVV10 in VASP. The learned potential PET-MAD ranked its faces and endings, and with D3 chose the arrangement, and but for magnetic metals and some other magnets set the film's thinning and inner displacements and each slab's far face, which DFT holds as they are. r²SCAN+rVV10 in our DFT code (PAW, 480 eV, dipole correction) relaxed up to 6 Å on each side of the interface, and the same atoms of each slab alone, for up to three pairs of endings. The values are those of the pair with the highest work of separation less the cost of its two cuts, which is the potential's less what the bare slabs gain in DFT.", "check_against_measurements": {"summary": "The works were compared with published values for 30 pairs. The 6 pairs of solid elements, whose values rest on estimated surface energies, were 0.27 J/m² off (root mean square), but the 24 of a metal on a carbide, nitride or boride, mostly measured as liquid drops and then raised by 28% (the median by which the solid metals' calculated surface energies exceed their liquids' measured surface tensions), were 1.3 J/m² too high on average, and their differences hardly beat predicting none (1.15 against 1.26 J/m²). The work functions of 41 faces, nearly all of elements, were 0.31 eV off, and 0.11 eV too low on average. Works between other compounds, and the distance, are unchecked. About a fifth of the library was added after this comparison: most of its magnets, ordered alloys and semimetals, every crystal of over 24 atoms, and those with Pr, Nd or a noble gas.", "properties": {"work of separation": {"bar": "missed, with an error in a change of 1.18 J/m², against a bar of 0.45 and 1.44 for predicting no change", "least_change_taken_as_resolved": "1.45 J/m²"}, "contact potential": {"bar": "missed, with an error in a change of 0.41 eV, against a bar of 0.30 and 0.82 for predicting no change", "least_change_taken_as_resolved": "0.45 eV"}}}, "warnings": ["Nothing tests how far the two crystals would react in time, or whether this interface could be grown. Other faces, endings or oxygen contents can give very different values."], "caution": "Some of these results are doubtful; see the notes after them.", "substrate": {"formula": "ScAs", "space_group": "Fm-3m", "lattice_lengths_A": [5.47, 5.47, 5.47], "face": "(100)", "cells_in_the_ending": 1, "outer_planes_before_relaxing": "ScAs, ScAs at 2.7 Å", "on_the_relaxed_bare_face": "each element's outermost atom lies at a depth of 0.0 Å for As and 0.2 Å for Sc", "bare_work_function_eV": 4.34}, "film": {"formula": "NiSi", "space_group": "Pnma", "lattice_lengths_A": [5.109, 3.329, 5.567], "face": "(001)", "cells_in_the_ending": 1, "outer_planes_before_relaxing": "Si, Ni at 0.6 Å, Ni at 1.3 Å, Si at 1.9 Å", "on_the_relaxed_bare_face": "each element's outermost atom lies at a depth of 0.0 Å for Si and 0.6 Å for Ni", "note": "The lattice lengths are the unstrained crystal's, and the bare levels the strained film's.", "bare_work_function_eV": 4.54}, "fit": "5 cells of NiSi(001) on 6 of ScAs(100), with [120] along [01-3], in 89.8 Å² and 160 atoms; the film is strained by +3.9% and +1.6% in the plane and −4.0% along its normal", "values": {"work_of_separation_J_per_m2": 1.55, "shortest_distance_across_A": 2.38, "contact_potential_eV": 0.2}, "standard_errors": {}, "definitions": {"work_of_separation_J_per_m2": "The energy to part the interface into two relaxed slabs, with the film still strained.", "shortest_distance_across_A": "The shortest distance between an atom of the substrate and one of the film.", "contact_potential_eV": "The film's work function less the substrate's, on the bare faces that join."}, "search": ["the learned potential PET-MAD, with D3's dispersion, relaxed 32 placings, and has a work of separation of 1.81 J/m² for this one", "ScAs ends, before relaxing and in one cell of its face, in ScAs, ScAs at 2.7 Å", "NiSi ends, before relaxing and in one cell of its face, in Si, Ni at 0.6 Å, Ni at 1.3 Å, Si at 1.9 Å"], "other_endings": [], "bonding": "shortest distance across 2.38 Å (Si–As, the film's atom first); contacts within 1.17 times their covalent radii and 0.7 Å of both atoms' shortest: Si–As 4.5 per nm² at 2.38–2.50 Å, Ni–As 4.5 per nm² at 2.49–2.60 Å, Ni–Sc 10.0 per nm² at 2.73–3.43 Å, Si–Sc 7.8 per nm² at 2.76–3.13 Å", "structure": {"cell_A": [[3.868, 7.736, 0.0], [-7.736, 7.736, 0.0], [0.0, 0.0, 38.4]], "symbols": "Sc As Sc As Sc As Sc As Sc As Sc As Sc As Sc As Sc As Sc As Sc As Sc As Sc As Sc As Sc As Sc As Sc As Sc As Sc As Sc As Sc As Sc As Sc As Sc As Sc As Sc As Sc As Sc As Sc As Sc As Si Ni Ni Si Si Ni Ni Si Si Ni Ni Si Si Ni Ni Si Si Ni Ni Si Si Ni Ni Si Si Ni Ni Si Si Ni Ni Si Si Ni Ni Si Si Ni Ni Si Si Ni Ni Si Si Ni Ni Si Si Ni Ni Si Si Ni Ni Si Si Ni Ni Si Si Ni Ni Si Si Ni Ni Si Si Ni Ni Si Si Ni Ni Si Si Ni Ni Si Si Ni Ni Si Si Ni Ni Si Si Ni Ni Si Si Ni Ni Si Si Ni Ni Si", "substrate_atoms": 60, "positions_from_the_learned_potential_A": [[-3.87, 3.87, 7.01], [-1.93, 5.8, 6.83], [-1.93, 5.8, 9.63], [-0.0, 11.61, 9.65], [-3.87, 3.87, 12.37], [-1.93, 5.8, 12.37], [-1.93, 5.8, 15.07], [0.02, 11.58, 15.11], [-0.03, 11.58, 17.77], [-2.04, 5.87, 17.84], [-3.87, 7.74, 7.01], [-1.93, 9.67, 6.83], [-1.93, 9.67, 9.63], [-3.87, 7.74, 9.65], [-3.87, 7.74, 12.37], [-1.93, 9.67, 12.37], [-1.99, 9.65, 15.05], [-3.89, 7.71, 15.15], [-3.99, 7.78, 17.93], [-1.95, 9.58, 17.75], [-3.87, 11.61, 7.01], [-5.8, 5.8, 6.83], [-5.8, 5.8, 9.63], [-3.87, 11.61, 9.65], [-3.87, 11.6, 12.37], [-5.8, 5.8, 12.37], [-1.92, 13.5, 15.12], [-3.88, 11.6, 15.06], [-3.84, 11.62, 17.71], [-1.97, 13.46, 17.92], [-0.0, 0.0, 7.01], [-5.8, 9.67, 6.83], [-5.8, 9.67, 9.63], [3.87, 7.74, 9.65], [0.0, 0.0, 12.37], [-5.8, 9.67, 12.37], [-5.8, 9.68, 15.06], [-7.7, 7.74, 15.06], [-3.85, 15.42, 17.7], [-5.83, 9.77, 17.81], [-0.0, 3.87, 7.01], [1.94, 5.8, 6.83], [1.93, 5.8, 9.63], [-0.0, 3.87, 9.65], [-0.0, 3.87, 12.37], [1.93, 5.8, 12.37], [1.93, 5.83, 15.03], [0.0, 3.89, 15.17], [-0.03, 3.84, 17.98], [1.95, 5.77, 17.7], [-0.0, 7.74, 7.01], [-1.93, 1.94, 6.83], [-1.93, 1.94, 9.63], [-0.0, 7.74, 9.65], [-0.0, 7.74, 12.37], [-1.93, 1.93, 12.37], [-1.89, 1.94, 15.12], [-0.01, 7.76, 15.1], [0.06, 7.76, 17.76], [-1.88, 1.93, 17.92], [-5.05, 6.18, 31.57], [-4.15, 8.26, 31.43], [-5.33, 10.62, 30.79], [-6.19, 8.46, 30.42], [-3.8, 7.56, 29.28], [-4.64, 5.37, 28.89], [-5.81, 7.71, 28.19], [-4.99, 9.94, 27.69], [-5.04, 6.17, 26.71], [-4.22, 8.4, 26.21], [-5.38, 10.72, 25.52], [-6.2, 8.49, 25.03], [-3.85, 7.61, 24.04], [-4.64, 5.4, 23.55], [-5.81, 7.68, 22.84], [-4.95, 9.88, 22.32], [-5.06, 6.18, 21.34], [-4.18, 8.31, 20.85], [-5.24, 10.6, 20.11], [-6.25, 8.57, 19.94], [0.37, 3.09, 31.57], [1.26, 5.17, 31.43], [0.09, 7.52, 30.79], [-0.77, 5.37, 30.42], [1.61, 4.46, 29.28], [0.78, 2.27, 28.89], [-0.4, 4.62, 28.19], [0.42, 6.85, 27.69], [0.37, 3.07, 26.71], [1.19, 5.31, 26.21], [0.03, 7.63, 25.52], [-0.78, 5.39, 25.03], [1.6, 4.51, 24.04], [0.79, 2.26, 23.49], [-0.37, 4.54, 22.92], [0.46, 6.72, 22.54], [0.44, 2.89, 21.28], [1.04, 5.11, 20.96], [0.27, 7.68, 20.46], [-0.82, 5.86, 19.88], [-1.95, 7.73, 31.57], [-1.06, 9.81, 31.43], [-2.23, 12.16, 30.79], [-3.09, 10.01, 30.42], [-0.71, 9.11, 29.28], [-1.54, 6.91, 28.89], [-2.72, 9.26, 28.19], [-1.9, 11.49, 27.69], [-1.95, 7.71, 26.71], [-1.13, 9.95, 26.21], [-2.29, 12.27, 25.52], [-3.11, 10.03, 25.03], [-0.74, 9.19, 24.02], [-1.57, 6.95, 23.55], [-2.74, 9.21, 22.88], [-1.93, 11.51, 22.36], [-1.92, 7.7, 21.3], [-1.07, 9.83, 21.11], [-2.19, 12.24, 20.12], [-2.96, 9.99, 19.91], [-4.27, 12.37, 31.57], [-3.38, 14.45, 31.43], [-0.69, 1.33, 30.79], [2.32, 6.92, 30.42], [-3.03, 13.75, 29.28], [-3.86, 11.56, 28.89], [2.7, 6.16, 28.19], [-0.35, 0.66, 27.69], [-4.27, 12.36, 26.71], [-3.45, 14.59, 26.21], [-0.74, 1.44, 25.52], [2.31, 6.94, 25.03], [-3.05, 13.79, 24.04], [-3.89, 11.56, 23.49], [2.72, 6.1, 22.84], [-0.35, 0.6, 22.34], [-4.28, 12.37, 21.21], [-3.47, 14.54, 20.83], [-0.89, 1.25, 20.08], [2.22, 6.71, 19.89], [1.14, 9.28, 31.57], [-1.83, 3.62, 31.43], [-3.01, 5.98, 30.79], [0.0, 11.56, 30.42], [-1.48, 2.92, 29.28], [1.55, 8.46, 28.89], [0.38, 10.81, 28.19], [-2.67, 5.3, 27.69], [1.15, 9.26, 26.71], [-1.9, 3.76, 26.21], [-3.06, 6.08, 25.52], [-0.01, 11.58, 25.03], [-1.49, 2.97, 24.07], [1.56, 8.5, 23.55], [0.42, 10.9, 22.86], [-2.59, 5.31, 22.37], [1.25, 9.42, 21.42], [-1.55, 3.88, 20.81], [-3.07, 6.0, 20.16], [-3.81, 3.89, 20.55]], "relaxed_positions_A": [[-3.87, 3.87, 7.01], [-1.93, 5.8, 6.83], [-1.93, 5.8, 9.63], [-0.0, 11.61, 9.65], [-3.87, 3.87, 12.37], [-1.93, 5.8, 12.37], [-1.94, 5.8, 15.07], [0.01, 11.58, 15.12], [-0.04, 11.56, 17.83], [-2.05, 5.84, 17.83], [-3.87, 7.74, 7.01], [-1.93, 9.67, 6.83], [-1.93, 9.67, 9.63], [-3.87, 7.74, 9.65], [-3.87, 7.74, 12.37], [-1.93, 9.67, 12.37], [-1.97, 9.66, 15.05], [-3.89, 7.72, 15.15], [-3.98, 7.76, 17.94], [-1.98, 9.58, 17.75], [-3.87, 11.61, 7.01], [-5.8, 5.8, 6.83], [-5.8, 5.8, 9.63], [-3.87, 11.61, 9.65], [-3.87, 11.6, 12.37], [-5.8, 5.8, 12.37], [-1.92, 13.52, 15.11], [-3.89, 11.61, 15.06], [-3.85, 11.62, 17.69], [-1.97, 13.44, 17.93], [-0.0, 0.0, 7.01], [-5.8, 9.67, 6.83], [-5.8, 9.67, 9.63], [3.87, 7.74, 9.65], [0.0, 0.0, 12.37], [-5.8, 9.67, 12.37], [-5.81, 9.66, 15.06], [-7.71, 7.74, 15.06], [-3.85, 15.41, 17.72], [-5.82, 9.77, 17.83], [-0.0, 3.87, 7.01], [1.94, 5.8, 6.83], [1.93, 5.8, 9.63], [-0.0, 3.87, 9.65], [0.0, 3.87, 12.37], [1.93, 5.8, 12.37], [1.93, 5.83, 15.04], [-0.0, 3.89, 15.16], [-0.03, 3.84, 17.95], [1.95, 5.79, 17.74], [-0.0, 7.74, 7.01], [-1.93, 1.94, 6.83], [-1.93, 1.94, 9.63], [-0.0, 7.74, 9.65], [0.0, 7.74, 12.37], [-1.93, 1.93, 12.37], [-1.9, 1.94, 15.12], [-0.01, 7.75, 15.1], [0.05, 7.77, 17.78], [-1.87, 1.92, 17.93], [-5.03, 6.18, 31.61], [-4.14, 8.26, 31.48], [-5.32, 10.62, 30.84], [-6.18, 8.46, 30.47], [-3.79, 7.56, 29.33], [-4.63, 5.37, 28.94], [-5.8, 7.71, 28.24], [-4.98, 9.94, 27.74], [-5.03, 6.17, 26.75], [-4.21, 8.4, 26.26], [-5.37, 10.72, 25.57], [-6.19, 8.49, 25.08], [-3.83, 7.61, 24.08], [-4.63, 5.4, 23.57], [-5.82, 7.68, 22.87], [-4.95, 9.87, 22.37], [-5.07, 6.19, 21.35], [-4.15, 8.32, 20.88], [-5.22, 10.6, 20.16], [-6.22, 8.55, 19.98], [0.38, 3.09, 31.61], [1.28, 5.17, 31.48], [0.1, 7.52, 30.84], [-0.76, 5.37, 30.47], [1.63, 4.46, 29.33], [0.79, 2.27, 28.94], [-0.38, 4.62, 28.24], [0.43, 6.85, 27.74], [0.39, 3.07, 26.75], [1.2, 5.31, 26.26], [0.04, 7.63, 25.57], [-0.77, 5.39, 25.08], [1.61, 4.5, 24.08], [0.79, 2.25, 23.54], [-0.35, 4.54, 22.96], [0.47, 6.73, 22.55], [0.45, 2.91, 21.32], [1.04, 5.11, 20.95], [0.23, 7.69, 20.5], [-0.84, 5.87, 19.88], [-1.94, 7.73, 31.61], [-1.04, 9.81, 31.48], [-2.22, 12.16, 30.84], [-3.08, 10.01, 30.47], [-0.69, 9.11, 29.33], [-1.53, 6.91, 28.94], [-2.7, 9.26, 28.24], [-1.89, 11.49, 27.74], [-1.93, 7.71, 26.75], [-1.12, 9.95, 26.26], [-2.28, 12.27, 25.57], [-3.09, 10.03, 25.08], [-0.71, 9.18, 24.05], [-1.56, 6.94, 23.59], [-2.71, 9.22, 22.92], [-1.92, 11.52, 22.39], [-1.92, 7.71, 21.34], [-1.08, 9.85, 21.11], [-2.21, 12.23, 20.15], [-2.96, 9.98, 19.92], [-4.26, 12.37, 31.61], [-3.37, 14.45, 31.48], [-0.68, 1.33, 30.84], [2.33, 6.92, 30.47], [-3.02, 13.75, 29.33], [-3.85, 11.55, 28.94], [2.71, 6.16, 28.24], [-0.34, 0.66, 27.74], [-4.26, 12.35, 26.75], [-3.44, 14.59, 26.26], [-0.73, 1.44, 25.57], [2.32, 6.94, 25.08], [-3.05, 13.78, 24.07], [-3.88, 11.55, 23.53], [2.72, 6.09, 22.88], [-0.35, 0.6, 22.37], [-4.29, 12.38, 21.25], [-3.48, 14.55, 20.85], [-0.85, 1.29, 20.12], [2.2, 6.76, 19.93], [1.15, 9.28, 31.61], [-1.82, 3.62, 31.48], [-3.0, 5.97, 30.84], [0.01, 11.56, 30.47], [-1.47, 2.92, 29.33], [1.56, 8.46, 28.94], [0.39, 10.81, 28.24], [-2.66, 5.3, 27.74], [1.16, 9.26, 26.75], [-1.89, 3.76, 26.26], [-3.05, 6.08, 25.57], [0.0, 11.58, 25.08], [-1.49, 2.96, 24.1], [1.58, 8.49, 23.6], [0.42, 10.89, 22.9], [-2.58, 5.3, 22.41], [1.25, 9.41, 21.44], [-1.54, 3.89, 20.81], [-3.07, 5.99, 20.22], [-3.8, 3.89, 20.58]], "largest_force_eV_per_A": 0.017}, "notes_on_the_results": {"warnings": ["ScAs has few states at its Fermi level, which its faces, strain or doping can therefore move, and it's calculated without spin–orbit coupling."]}, "run_times": ["structure search with the learned potential PET-MAD and D3 (160 atoms): 190 s on 16 vCPUs (Intel Xeon).", "r²SCAN+rVV10 relaxation of a slab in our DFT code, 3 runs (60 to 160 atoms): 90 to 358 s each on 16 vCPUs (Intel Xeon).", "r²SCAN+rVV10 single point of a slab in our DFT code (160 atoms): 813 s on 60 vCPUs (Intel Xeon).", "r²SCAN+rVV10 single point of a slab in our DFT code, 2 runs (60 to 100 atoms): 239 to 523 s each on 16 vCPUs (Intel Xeon)."]}